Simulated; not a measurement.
{"formula": "Fe2TeO6", "space_group": "P4_2/mnm", "property": "vacancy", "of": {"defect": "Fe vacancy", "charge": 0}, "method": {"name": "r²SCAN+U (U = 2.5 eV on Fe) supercell, relaxed in a fixed cell", "program": "dft", "known_error": ""}, "notes": ["It is in an antiferromagnetic supercell of 90 atoms that repeats every 10.2 Å.", "With a U, the energy of elemental Fe has a shift that is fitted to measured formation enthalpies.", "In the compound the chemical potential of Fe is at most its element's, and wherever it is lower, the vacancy costs less by as much.", "Only the neutral defect was calculated, though in a crystal with a gap a charged one may cost less.", "The values leave out spin–orbit coupling.", "The remaining notes are on the crystal's structure and ground state.", "In our tests on oxides, the gap in r²SCAN with a U missed measured ones by 0.5 eV on average, and was about as often too wide as too narrow.", "r²SCAN+U can choose the wrong magnetic order, or give one to a crystal that really has none."], "structure": {"cell": {"a": 4.618, "c": 9.126}, "sites": [["Fe", "4e", 0, 0, 0.3348], ["Te", "2a", 0, 0, 0], ["O", "4f", 0.2961, 0.2961, 0], ["O", "8j", 0.3077, 0.3077, 0.3396]], "relaxed_in": "r²SCAN+U (U = 2.5 eV on Fe)", "starting_structure": "a measured one from the Crystallography Open Database"}, "values": {"formation_energy_with_its_atom_put_in_its_element_eV": 9.01, "element_as": "Fe's fitted energy", "change_of_net_moment_muB": 4.0}, "ground_state": {"method": "r²SCAN+U", "program": "dft", "energy_above_hull_meV_per_atom": 0, "magnetic_order": "antiferromagnetic"}, "notes_on_the_results": {"notes": ["Relaxing moves the nearest atoms: 6 O by between 0.38 Å inwards and 0.14 Å outwards. That counts only the distance from the site, and the whole move is up to 1.15 Å. The distances that shorten by 0.4 Å or more, to under 3.6 Å, are 1 O–O from 2.82 to 1.30 Å, 1 Fe–O from 3.59 to 2.93 Å, 1 O–Te from 3.53 to 3.07 Å, 1 O–Te from 4.10 to 3.11 Å, 1 Fe–O from 4.15 to 3.55 Å, 1 O–O from 3.35 to 2.68 Å and 2 more, which may include new bonds.", "The crystal's gap in r²SCAN+U is 2.25 eV, and the vacancy leaves 1.0 empty states in it, about 1.0 eV above the valence band. Its filled levels lie up to about 0.2 eV above the valence band.", "If Fe's charge in the crystal is +3, as was assumed, its vacancy leaves three holes. A U can hold them on single atoms, so relaxations were started with them on chosen atoms, and with none chosen. In the lowest, no single atom with a U takes up much of them. Every start ended in that state. No start put a lone hole on a single anion. Other placements may be lower.", "A learned potential (PET-OMat) gave DFT its first guess. It also pushed the atoms around this vacancy to look for other minima, and the lowest that it reached in that way led DFT to the form that counts. Such a search can miss a still lower one. Four further starting structures for DFT had a new bond between two of the vacancy's anions, or one anion moved into the empty site. Those gave no clearly lower form. Also relaxed: the same site from its first guess, 0.10 eV higher (its largest move is Fe's 0.16 Å); the same site from a starting structure with an anion in the empty site, 0.45 eV higher (its largest move is O's 1.48 Å, its shortest new contact is O–O at 1.28 Å and its highest filled level lies about 0.6 eV above the valence band)."]}, "run_times": {"this_property": ["The learned potential PET-OMat, relaxations of a supercell with a vacancy (89 atoms, 1 defect position): 63 s on 16 vCPUs (AMD EPYC).", "r²SCAN+U relaxation in a fixed cell, 22 runs (8 k-points, spin-polarised): from 92 s (90 atoms, 5 steps) to 7.8 min (89 atoms, 21 steps) on 16 vCPUs (AMD EPYC), summing to 79 min.", "r²SCAN+U single point, 2 runs (18 atoms, spin-polarised): 17 s (40 k-points) and 34 s (90 k-points) on 4 vCPUs (AMD EPYC).", "r²SCAN+U single point, 2 runs (89 atoms, 18 k-points, spin-polarised): 1.8 min each on 16 vCPUs (AMD EPYC).", "Together these used 22 vCPU-hours.", "Its runs, timed or not, include those on the perfect crystal, but not any shared ones behind its element's energy."]}}